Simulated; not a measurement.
{"formula": "Ra2PuO2(PO4)2", "space_group": "C2/m", "property": "magnetic ground state among collinear orders", "method": {"name": "r²SCAN+U (U = 1 eV on Pu)", "program": "dft", "known_error": "Our tests don't give its error for the magnetic order of a compound of Np or Pu, and it can choose the wrong order, or give one to a crystal that really has none."}, "notes": ["The moments are spins alone, and a site's is that within a sphere whose radius is about 0.4 of its atom's shortest bond.", "A label such as O1 counts that element's sites, in the structure's order.", "The values with spin–orbit coupling rest on a further run, with no atom moved and the spins started along c. All the others leave it out. A small change in an actinide's spin doesn't show that the coupling matters little.", "Nearly all the compounds of Ra from which the hull is built are copies of like elements' compounds, so a missing competing phase is likelier than usual.", "The moments on plutonium are the spins alone, without the orbital moment, which opposes the spin and is usually as large or larger. The real moments on plutonium, and their order, may be quite different, or they may vanish.", "With spin–orbit coupling a gap in r²SCAN+U is usually too narrow, so it needn't be nearer the real one than the gap without."], "caution": "Some of these results are doubtful; see the notes after them.", "values": {"magnetic_order": "ferromagnetic", "kind_of_order_is_decided_in_this_method": false, "net_moment_μB_per_formula_unit": 2.0, "magnetisation_T": 0.094, "site_moments_μB": {"Pu": 1.65, "O1": -0.1}, "with_spin_orbit": {"sizes_of_spin_moments_μB": {"Pu": 1.56}, "net_spin_moment_μB_per_formula_unit": 1.92}, "without_it_on_the_same_k_points": {"sizes_of_spin_moments_μB": {"Pu": 1.65}, "net_spin_moment_μB_per_formula_unit": 2.0}}, "structure": {"cell": {"a": 12.745, "b": 5.539, "c": 7.158, "beta": 102.35}, "sites": [["Ra", "4i", 0.3347, 0, 0.2926], ["Pu", "2a", 0, 0, 0], ["P", "4i", 0.3555, 0, 0.7814], ["O", "4i", 0.0229, 0, 0.7675], ["O", "4i", 0.2462, 0, 0.6433], ["O", "4i", 0.4475, 0, 0.6779], ["O", "8j", 0.1369, 0.2763, 0.0822]], "relaxed_in": "r²SCAN+U (U = 1 eV on Pu)", "starting_structure": "a guess, made by putting other elements into another crystal's structure, with its cell estimated from like compounds, by learned potentials and a fit to DFT's volumes"}, "ground_state": {"method": "r²SCAN+U", "program": "dft", "energy_above_hull_meV_per_atom": 0}, "notes_on_the_results": {"notes": ["The lowest orders that were compared lie within 1 meV per magnetic atom of each other, so in this method the crystal would order only below about 10 K, if at all, unless other pairs of spins couple more strongly.", "The magnetic order is undecided, since the lowest states are too close to rank with confidence. One of them has opposed spins and no net moment, and the values are for another.", "This is the lowest state found from seven collinear starts. With the full k-points, and relaxed only where that promised a gain, the best other state, in which the share of Pu–Pu pairs that are opposed is none at 5.54 Å, all at 6.95 Å and all at 7.16 Å, lies within 0.1 meV per Pu of it.", "The electrons with a U may settle in several states, and this is the lowest that a search found in this cell."]}}